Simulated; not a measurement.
{"formula": "Ga4SnSe7", "space_group": "Pmn2_1", "property": "Mössbauer parameters", "of": {"nucleus": "119Sn"}, "method": {"name": "r²SCAN+rVV10", "program": "dft", "known_error": "In our tests its isomer shifts missed 27 measured ones by 0.12 mm/s on average, and its splittings were typically a quarter off, and too large for tin(II)."}, "notes": ["The parameters are for atoms at rest. Velocities are for the γ ray of 23.87 keV. The splitting has the sign of eQVzz, for the excited level's tabulated quadrupole moment Q of −132 mb (Stone, IAEA, INDC(NDS)-0833, 2021).", "The isomer shift is against CaSnO₃ or SnO₂, from the density at the nucleus by a straight line that is fitted to the measured shifts of 27 sites. How well it ranks similar crystals hasn't been tested.", "Spin–orbit coupling is left out, which can move the gradients at and beside Sn. In our tests it moved some heavy elements' by next to nothing, and Bi's in Bi₂Se₃ by over half.", "The remaining notes are on the crystal's structure and ground state.", "The gap in r²SCAN+rVV10 is typically 20 to 30% too narrow, by our tests."], "caution": "The crystal's structure or ground state is in some doubt; see the notes after the results.", "values": {"sites": {"Sn": {"isomer_shift_mm_per_s": 3.46, "quadrupole_splitting_mm_per_s": 1.29, "Vzz_1e21_V_per_m2": -14.4, "asymmetry": 0.69, "Vzz_axis": "along b"}}}, "structure": {"cell": {"a": 15.336, "b": 6.596, "c": 6.26}, "sites": [["Ga", "4b", 0.124, 0.1588, 0], ["Ga", "4b", 0.2466, 0.6786, 0.0064], ["Sn", "2a", 0, 0.4751, 0.5456], ["Se", "2a", 0, 0.3656, 0.1011], ["Se", "4b", 0.1167, 0.8246, 0.1281], ["Se", "4b", 0.1175, 0.1631, 0.6095], ["Se", "4b", 0.2411, 0.676, 0.614]], "relaxed_in": "r²SCAN+rVV10", "starting_structure": "a calculated one from the Alexandria database"}, "ground_state": {"method": "r²SCAN+rVV10", "program": "dft", "energy_above_hull_meV_per_atom": 19, "magnetic_order": "none"}, "notes_on_the_results": {"notes": ["By Löwdin's projections, Sn's valence shell holds 1.87 s and 1.67 p electrons, of which the p orbital along the axis of Vzz holds 0.68 electrons, and the two across it 0.49 each on average. These counts move charge from anions to cations, so they compare only between sites with like neighbours, and to about 0.03 electron. In our tests an imbalance of under 0.2 electron followed the gradient poorly. In a few test crystals an s electron was worth about +3.6 mm/s of shift, and a p electron −0.4.", "The remaining notes are on the crystal's structure and ground state.", "The crystal lies 19 meV per atom above another structure of this formula, a measured one (COD 4001921) in space group Pc."]}, "run_times": {"this_property": ["r²SCAN+rVV10 single point with electric field gradients (24 atoms, 60 k-points): 27 s on 16 vCPUs (AMD EPYC).", "r²SCAN+rVV10 single point (24 atoms, 60 k-points): 40 s on 16 vCPUs (AMD EPYC).", "Together these used 18 vCPU-minutes."]}}